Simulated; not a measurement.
{"formula": "NaCuSe", "space_group": "P4/nmm", "property": "phonon spectrum", "method": {"name": "harmonic phonons by finite displacements in r²SCAN", "program": "The DFT code for the forces and phonopy 4.13 for the interpolation, with our own scripts for the force constants and sums", "known_error": "In our tests of r²SCAN on insulators without moments, the highest optical frequency at Γ, without any longitudinal shift, was typically 1.3% from the measured one (91 crystals) and the entropy at 298 K 1.2% (62), with nine in ten within about 6 and 4%, but one soft polar mode was 30% too low."}, "notes": ["The force constants are from frozen waves at 8 distinct wavevectors, on a superlattice that is at least 11 Å across.", "The LO–TO splitting is from Born charges and ε∞ found by perturbation theory with r²SCAN.", "The optical frequencies at Γ are without the shift of the longitudinal modes.", "The sums over the modes are given whether or not the crystal survives to each temperature, and leave out anharmonicity and thermal expansion.", "An instability between the calculated wavevectors could be missed, as could a weak one to a uniform strain.", "The Debye temperature is that of a Debye spectrum with the same mean frequency, and can lie far from the usual one, which rests on the sound waves.", "The dispersion's lines are in the reciprocal axes of the conventional cell, and run from Γ up to the wave that doubles the primitive cell. A point with * is interpolated, which is least sure for the lowest branches, and can make a real mode imaginary. At ζ = 0 the longitudinal modes have their shift for that direction.", "The remaining notes are on the crystal's structure and ground state.", "A real form can lie above another if it is made at high pressure or temperature. DFT can also misrank two forms, as r²SCAN puts rutile above anatase, and hcp Co above bcc.", "r²SCAN puts Cu's and Ag's filled d levels too high, so such a compound's gap is typically 0.6 to 1.1 eV too narrow, and can close."], "caution": "The crystal's structure or ground state is in some doubt; see the notes after the results.", "structure": {"origin_choice": 2, "cell": {"a": 4.053, "c": 6.826}, "sites": [["Na", "2c", 0.25, 0.25, 0.338], ["Cu", "2a", 0.75, 0.25, 0], ["Se", "2c", 0.25, 0.25, 0.7772]], "relaxed_in": "r²SCAN", "starting_structure": "a measured one from the Crystallography Open Database"}, "values": {"has_imaginary_modes": false, "highest_frequency_cm-1": 210, "optical_frequencies_at_gamma_cm-1": [39, 39, 86, 86, 103, 122, 122, 132, 164, 166, 166, 171, 179, 185, 185], "highest_longitudinal_frequency_at_gamma_cm-1": 204, "frequencies_at_zone_boundary_cm-1": {"A": [20, 20, 77, 77, 83, 83, 125, 125, 141, 141, 154, 154, 171, 171, 187, 187, 196, 196], "Z": [34, 34, 38, 38, 67, 97, 97, 103, 107, 107, 138, 161, 177, 177, 178, 178, 183, 205], "R": [42, 42, 51, 51, 78, 78, 124, 124, 131, 131, 159, 159, 161, 161, 175, 175, 206, 206], "X": [42, 42, 65, 65, 79, 79, 126, 126, 143, 143, 147, 147, 158, 158, 171, 171, 205, 205], "M": [48, 48, 77, 77, 82, 82, 116, 116, 142, 142, 147, 147, 174, 174, 185, 185, 199, 199]}, "dispersion_cm-1": {"(ζ, 0, 0)": {"ζ = 0": [0, 0, 0, 39, 39, 86, 100, 103, 122, 122, 132, 164, 166, 171, 179, 185, 185, 202], "ζ = 1/8*": [20, 20, 40, 42, 46, 90, 101, 104, 123, 123, 134, 163, 164, 172, 176, 183, 188, 204], "ζ = 1/4*": [32, 41, 46, 55, 63, 98, 103, 117, 127, 131, 136, 159, 160, 171, 175, 178, 191, 207], "ζ = 3/8*": [38, 46, 57, 65, 68, 91, 116, 129, 138, 138, 142, 152, 157, 165, 167, 180, 196, 208], "ζ = 1/2": [42, 42, 65, 65, 79, 79, 126, 126, 143, 143, 147, 147, 158, 158, 171, 171, 205, 205]}, "(ζ, ζ, 0)": {"ζ = 0": [0, 0, 0, 39, 39, 86, 100, 103, 122, 122, 132, 164, 166, 171, 179, 185, 185, 202], "ζ = 1/8*": [27, 37, 46, 46, 50, 91, 101, 111, 124, 128, 135, 161, 169, 172, 174, 184, 187, 201], "ζ = 1/4": [36, 55, 59, 62, 65, 91, 110, 132, 139, 140, 146, 153, 168, 168, 176, 183, 192, 192], "ζ = 3/8*": [39, 50, 72, 74, 78, 85, 116, 126, 142, 143, 145, 157, 166, 177, 183, 187, 187, 197], "ζ = 1/2": [48, 48, 77, 77, 82, 82, 116, 116, 142, 142, 147, 147, 174, 174, 185, 185, 199, 199]}, "(0, 0, ζ)": {"ζ = 0": [0, 0, 0, 39, 39, 86, 86, 103, 122, 122, 156, 164, 166, 166, 179, 185, 185, 204], "ζ = 1/8*": [13, 13, 23, 39, 39, 86, 86, 103, 120, 120, 154, 163, 167, 167, 179, 185, 185, 204], "ζ = 1/4*": [24, 24, 39, 39, 44, 89, 89, 103, 116, 116, 148, 162, 170, 170, 181, 183, 183, 205], "ζ = 3/8*": [31, 31, 39, 39, 61, 94, 94, 103, 110, 110, 142, 161, 173, 173, 181, 181, 183, 205], "ζ = 1/2": [34, 34, 38, 38, 67, 97, 97, 103, 107, 107, 138, 161, 177, 177, 178, 178, 183, 205]}}, "density_of_states": {"bin_width_cm-1": 20, "percent_of_modes": [0, 7, 10, 10, 6, 5, 15, 13, 17, 12, 4]}, "mean_frequency_cm-1": 125, "mean_frequency_by_element_cm-1": {"Na": 164, "Cu": 81, "Se": 130}, "debye_temperature_of_the_mean_frequency_K": 240, "widest_gap_cm-1": 0, "zero_point_energy_meV_per_atom": 23.3, "vibrational_free_energy_meV_per_atom": {"50 K": 22, "100 K": 16, "200 K": -10, "298 K": -47, "600 K": -206, "1000 K": -476}, "vibrational_entropy_J_per_K_mol_atoms": {"50 K": 6.7, "100 K": 16.9, "200 K": 31.7, "298 K": 41.1, "600 K": 58.3, "1000 K": 70.9}, "isochoric_heat_capacity_J_per_K_mol_atoms": {"50 K": 10.5, "100 K": 18.8, "200 K": 23.1, "298 K": 24.1, "600 K": 24.7, "1000 K": 24.9}, "isochoric_specific_heat_at_298_K_J_per_g_K": 0.436, "mean_on_site_force_constant_N_per_m": {"Na": 38, "Cu": 31, "Se": 89}, "rms_displacement_along_one_axis_at_298_K_Å": {"Na": 0.137, "Cu": 0.189, "Se": 0.119}, "rms_displacement_along_one_axis_at_0_K_Å": {"Na": 0.07, "Cu": 0.065, "Se": 0.046}, "rms_displacement_by_axis_at_298_K_Å": {"Na": {"c": 0.147, "perpendicular to c": 0.132}, "Cu": {"c": 0.134, "perpendicular to c": 0.212}, "Se": {"c": 0.139, "perpendicular to c": 0.108}}}, "ground_state": {"method": "r²SCAN", "program": "dft", "energy_above_hull_meV_per_atom": 41, "magnetic_order": "none"}, "notes_on_the_results": {"notes": ["The zone's boundary is listed only where a wave doubles the cell. The softest mode there has 65% of its kinetic energy on Cu and 28% on Se. Cu moves furthest.", "The spectrum has no gap wider than 6 cm⁻¹.", "The remaining notes are on the crystal's structure and ground state.", "Another structure of this formula, one built by analogy with a form of KCuSe, in space group P6_3/mmc, lies 16 meV per atom below the crystal."]}, "run_times": {"this_property": ["r²SCAN single point (6 atoms, 512 k-points): 14 s on 4 vCPUs (AMD EPYC).", "r²SCAN single point, 25 runs: from 11 s (6 atoms, 512 k-points) to 55 s (24 atoms, 128 k-points) on 16 vCPUs (AMD EPYC), summing to 11 min.", "r²SCAN DFPT permittivity and Born charges with their ground state (6 atoms, 384 k-points, further k-points of its own for the field's response): 24 s on 16 vCPUs (Intel Xeon).", "phonopy, phonon spectrum and thermal properties from given force constants (6 atoms): 2 s on 4 vCPUs (AMD EPYC).", "phonopy, phonon density of states from given force constants (6 atoms): 2 s on 4 vCPUs (AMD EPYC).", "phonopy, phonon dispersion from given force constants (6 atoms): 1 s on 4 vCPUs (AMD EPYC).", "Together these used 3.1 vCPU-hours."]}}